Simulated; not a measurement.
{"formula": "CuAg4Au4", "space_group": "I4/mmm", "property": "plasma frequency and Fermi velocity", "method": {"name": "r²SCAN", "program": "The DFT code and BoltzTraP2 26.3.1", "known_error": "In our tests on 28 metals, its plasma frequencies missed the measured ones by 13% in the median and were mostly too high, most of all in the magnets Fe and FeSn, at 1.7 and 2.6 times the measured."}, "notes": ["BoltzTraP2 interpolated the bands from 5832 irreducible k-points. The sums over the Fermi surface are at 300 K, without spin–orbit coupling. The plasma frequency is Drude's, unscreened. All electrons are taken to have one mean free path λ, which isn't calculated. Correlations that make electrons heavier are left out."], "structure": {"cell": {"a": 8.571, "c": 4.112}, "sites": [["Cu", "2a", 0, 0, 0], ["Ag", "8h", 0.3371, 0.3371, 0], ["Au", "8i", 0.3265, 0, 0]], "relaxed_in": "r²SCAN", "starting_structure": "a calculated one from the Alexandria database"}, "values": {"plasma_frequency_eV": 7.79, "rms_fermi_velocity_1e5_m_per_s": 12.2, "resistivity_times_mean_free_path_1e-16_ohm_m2": 10.3, "lowest_plasma_frequency_eV": 7.68, "highest_plasma_frequency_eV": 8.0, "resistivity_times_mean_free_path_along_best_axis_1e-16_ohm_m2": 9.64, "resistivity_times_mean_free_path_along_worst_axis_1e-16_ohm_m2": 10.6}, "ground_state": {"method": "r²SCAN", "program": "dft", "energy_above_hull_meV_per_atom": 39, "magnetic_order": "none"}, "notes_on_the_results": {"notes": ["The plasma frequency is 7.68 eV in the ab plane and 8.00 along c, with a root mean square of 7.79. On their own k-mesh, these sums have 0.26 states per eV and atom at the Fermi level.", "The resistivity times λ is 10.6 × 10⁻¹⁶ Ω m² in the ab plane and 9.64 along c, with a harmonic mean of 10.3."]}, "run_times": {"this_property": ["r²SCAN single point with band energies (9 atoms, 320 k-points, bands at 78 k-points): 41 s on 4 vCPUs (Intel Xeon).", "r²SCAN single point with band energies, 18 runs (9 atoms, 320 k-points): from 7 s (bands at 150 k-points) to 25 s (bands at 704 k-points) on 16 vCPUs, summing to 4.4 min.", "BoltzTraP2, band interpolation and Boltzmann transport, 5 runs (9 atoms): from 15 s (6 bands, 357 irreducible k-points) to 50 s (6 bands, 2,112 irreducible k-points) on 4 vCPUs (AMD EPYC), summing to 1.9 min.", "BoltzTraP2, band interpolation and Boltzmann transport (9 atoms, 6 bands, 5,832 irreducible k-points): 3.2 min on 32 vCPUs (AMD EPYC).", "Together these used 3.0 vCPU-hours."]}}